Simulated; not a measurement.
{"formula": "MnInF3", "space_group": "Pm-3m", "property": "orbital make-up of the electronic states", "method": {"name": "r²SCAN+U (U = 1.7 eV on Mn), with Löwdin's projections of the states", "program": "our DFT code", "known_error": "In our tests on eleven compounds of Cr to Ni, VASP's U, which acts on other orbitals than our DFT code's, gave the d states 1 to 9 points more of the valence edge, in one made the lowest empty state another band's, and moved the d states' centre up by up to 0.4 eV and the anion's p down by up to 0.6 in the five where those were compared, while another choice of orbitals often changes a share by 10 to 60% of itself."}, "notes": ["Our DFT code projects the states on free atoms' orbitals, made orthogonal by Löwdin's method, and our own script averages over energy, so counts and shares are approximate.", "A shell's centre is the mean energy of the middle 80% of its filled states, over all its element's atoms, and its marks are the means around their 10% and 90% points. Its count includes its share of the bonds, so a formally empty shell has one too.", "What a shell has below the lowest energy that is counted, as in the 2s bands of N, O and F, is left out, so its count can be short.", "Energies are from the valence-band top, and states are counted down to −12 eV, or −17 for In 5s. A shell may have gaps between its marks, so its centre is a mean and needn't be a level. Weight in a distant band can pull a mark far out, and the centre too.", "The U lowers the filled states of the shell that it acts on and raises the empty ones, so these figures depend on its size.", "The shares of the highest filled and the lowest empty state are means over any states that are degenerate with them. Those within 0.3 eV can differ, since a flatter band nearby can outweigh that state.", "The rest of the states lies in shells that aren't named, such as most elements' outer s, or in no orbital, as between the atoms. Most metals' empty p shells aren't projected on, so their neighbours' counts and shares take in part of that weight.", "These states are calculated without spin–orbit coupling, which would split In 5p.", "The remaining notes are on the crystal's structure and ground state.", "In our tests on five chlorides and bromides, the gap in r²SCAN with a U was up to 1.5 eV too narrow. We have tested no fluoride, whose gap may be several eV too narrow.", "r²SCAN+U can choose the wrong magnetic order, or give one to a crystal that really has none."], "caution": "The crystal's structure or ground state is in some doubt; see the notes after the results.", "structure": {"cell": {"a": 4.24}, "sites": [["Mn", "1a", 0, 0, 0], ["In", "1b", 0.5, 0.5, 0.5], ["F", "3d", 0.5, 0, 0]], "relaxed_in": "r²SCAN+U (U = 1.7 eV on Mn)", "starting_structure": "a calculated one from the Materials Project"}, "values": {"filled_shells": {"Mn 3d": {"electrons_per_atom": 5.1, "centre_eV": -1.5, "lower_mark_eV": -5.0, "upper_mark_eV": 0.0}, "In 5s": {"electrons_per_atom": 1.9, "centre_eV": -1.41, "lower_mark_eV": -5.2, "upper_mark_eV": -0.2}, "In 5p": {"electrons_per_atom": 0.5, "centre_eV": -4.07, "lower_mark_eV": -5.1, "upper_mark_eV": -1.3}, "F 2p": {"electrons_per_atom": 5.7, "centre_eV": -4.05, "lower_mark_eV": -5.3, "upper_mark_eV": -2.2}}, "shares_within_0.3_eV_of_the_valence_band_top_percent": {"Mn 3d": 58, "F 2p": 25, "In 5s": 14, "the rest": 2}, "shares_within_0.3_eV_of_the_conduction_band_bottom_percent": {"In 5p": 76, "F 2p": 5, "Mn 3d": 3, "In 5s": 1, "the rest": 15}, "shares_of_the_highest_filled_state_percent": {"Mn 3d": 71, "F 2p": 26, "the rest": 2}, "shares_of_the_lowest_empty_state_percent": {"In 5p": 77, "F 2p": 4, "Mn 3d": 3, "the rest": 15}}, "ground_state": {"method": "r²SCAN+U", "program": "our DFT code", "energy_above_hull_meV_per_atom": 60, "magnetic_order": "antiferromagnetic"}, "notes_on_the_results": {"notes": ["The remaining notes are on the crystal's structure and ground state.", "Another structure of this formula, one from the Materials Project in space group R3m, lies 7 meV per atom below the crystal."]}, "run_times": {"this_property": ["Our DFT code, r²SCAN+U single point with density of states (10 atoms, 5×5×5 k-mesh, 12×12×12 k-mesh for the density of states, spin-polarised): 13 s on 16 vCPUs (AMD EPYC)."]}}